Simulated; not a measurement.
{"material": "Y₃Si₅ on GaP(001)", "family": "semiconductors under one contact", "design": {"semiconductor": "GaP", "face": "(001)", "contact": "Y3Si5"}, "name": "Y₃Si₅ on GaP(001)", "semiconductor": "GaP", "semiconductor_face": "(001)", "contact": "Y3Si5", "contact_structure": "AlB₂ type with ordered vacancies", "contact_space_group": "P-62m", "spin": "none, so any magnetic order is left out", "terminating_element": null, "segregated_element": null, "method": "Periodic cells of alternating semiconductor and contact, each with two interfaces and its own orientation of the contact, which takes the strain. The learned potential PET-MAD chose each cell's endings and arrangement. Our DFT code then relaxed all but the semiconductor's middle in r²SCAN (PAW, 480 eV). A barrier joins r²SCAN's Fermi level to the bulk's HSE06 band edges through the electrostatic potential in that middle, with spin–orbit coupling in the valence edge. It and the interface energy are means of the cell's two interfaces. The interface energy is against the bulk semiconductor and the strained contact, whose strain energy is the learned potential's, at the chemical potentials given, which are in the middle of any range that is left free, and against the pure element for any added atoms. That with no reservoir has each cell at the potentials that favour it least, of those that the two crystals allow. A relaxation has settled once its forces are under 0.12 eV/Å and the next step promises under 0.03 eV, or once they are under 0.35 eV/Å and two steps have gained under 0.03 eV.", "check_against_measurements": {"summary": "The calculated electron barriers were compared with 84 published values, for cleanly laid metals and a few silicides on 16 semiconductors, and their difference between two semiconductors under one contact was 0.42 eV off (root mean square), or 0.38 eV without two partly finished cases. Diamond, SiC, GaN and ZnO were then set aside, as their barriers had been 0.6 to 1.2 eV off in separate checks of changing the contact, and on the other eleven it was 0.30 eV off, against 0.58 eV for predicting none, with barriers that were 0.16 eV too low on average, and nearly 0.4 eV on ZnS, ZnTe and CdTe. The difference between two contacts on one III–V crystal was worse than predicting none, and so was that between two nitrides or other such compounds on Si or Ge. On Ge, counting a later comparison, six of the seven contacts that were calculated under 0.35 eV measure 0.49 to 0.60. The ordered alloys, InAs, GaSb, AlSb, AlP, BP, BAs, BeTe, CdSe, the polar faces of CdS, compound contacts on any of these but Si and Ge, hole barriers, interface energies and the effect of changing the face are unchecked.", "properties": {"electron barrier": {"bar": "missed, with an error in a change of 0.42 eV, against a bar of 0.40 and 1.50 for predicting no change, once two partly finished cases are counted", "least_change_taken_as_resolved": "0.45 eV"}}, "failed": {"a barrier's change between two contacts on one III–V crystal": "an error in a change of 0.22 eV, against a bar of 0.40 and 0.17 for predicting no change", "a barrier's change between two nitrides or other such compounds on Si or Ge": "an error in a change of 0.36 eV, against a bar of 0.40 and 0.26 for predicting no change"}}, "notes": ["every interface is clean and at 0 K; the search lets the outer 3 to 4 Å of each crystal mix, which for a reactive metal can take up most or all of the contact, as that may be only 11 Å thick", "the search is short and can miss the lowest arrangement, and the barriers have no image lowering or band bending", "the k-mesh is shifted to leave out the zone's centre, so states at a band's very edge aren't sampled; a negative barrier means that the Fermi level lies in the band, and its size is rough", "VASP supplied the band edges' small steps from the k-mesh to the true extrema, and the spin–orbit shift"], "caution": "Some of these results are doubtful; see the notes after them.", "electron_barrier_eV": 1.05, "hole_barrier_eV": 1.19, "hse06_band_gap_eV": 2.23, "interface_energy_J_per_m2": 0.26, "interface_energy_with_no_reservoir_J_per_m2": 1.14, "values_are": "means over the cells", "cells_without_a_result": 0, "barrier_standard_error_eV": 0.14, "barrier_standard_error_is": "from the 0.14 eV by which such a contact's cells usually scatter", "chemical_potentials_against_the_elements_eV": {"Ga": -0.53, "P": -0.53, "Y": -0.96, "Si": -0.58}, "cells": [{"contact_face": "(11-21)", "contact_strains_percent": [2.4, -5.2], "area_angstrom2": 59.4, "formula": "Ga36P41Si20Y16", "electron_barrier_eV": 1.05, "hole_barrier_eV": 1.19, "interface_energy_J_per_m2": 0.26, "rough_electron_barriers_at_the_semiconductors_upper_and_lower_faces_from_the_field_in_its_middle_eV": [0.99, 1.1], "k_mesh": [4, 4, 1], "largest_force_eV_per_angstrom": 0.092, "relaxation_settled": true, "thickest_mixed_layer_angstrom": 2.4, "contact_atoms": 36, "contact_atoms_over_3.6_angstrom_from_the_semiconductors": 21, "structure_from_the_learned_potential": {"lattice_angstrom": [[7.707, 0.0, 0.0], [0.0, 7.707, 0.0], [-3.26, -2.022, 39.26]], "species": ["Si", "Si", "Y", "Y", "Y", "Si", "Si", "P", "Si", "Si", "Y", "Y", "Y", "P", "Si", "Y", "P", "P", "P", "Ga", "Ga", "Ga", "Ga", "P", "P", "P", "P", "Ga", "Ga", "Ga", "Ga", "P", "P", "P", "P", "Ga", "Ga", "Ga", "Ga", "P", "P", "P", "P", "Ga", "Ga", "Ga", "Ga", "P", "P", "P", "P", "Ga", "Ga", "Ga", "Ga", "P", "P", "P", "P", "Ga", "Ga", "Ga", "Ga", "P", "P", "P", "P", "Ga", "Ga", "Ga", "Ga", "P", "P", "P", "P", "Ga", "Ga", "Ga", "Ga", "P", "P", "P", "P", "Ga", "Ga", "Ga", "Ga", "P", "P", "P", "P", "Y", "Y", "Si", "Y", "Si", "Si", "Si", "Si", "Y", "Y", "Y", "Si", "Si", "Si", "Si", "Si", "Y", "Y", "Y", "Si", "Si", "Si"], "cartesian_positions_angstrom": [[3.595, 3.383, -18.16], [1.685, 5.307, -18.169], [0.796, 2.499, -18.047], [6.048, 5.052, -17.949], [3.382, -0.003, -17.949], [5.544, 2.115, -17.735], [0.439, 7.272, -17.672], [6.58, 3.004, -15.935], [4.084, 5.636, -15.811], [1.384, 0.748, -15.806], [6.081, 0.111, -15.765], [1.172, 5.554, -15.219], [3.78, 2.809, -15.153], [3.265, 7.595, -14.91], [5.977, 5.559, -14.148], [0.063, 1.934, -13.531], [1.904, 3.936, -13.042], [5.915, 7.528, -12.921], [5.722, 3.775, -12.821], [0.496, 7.49, -11.667], [3.745, 3.904, -11.527], [3.777, -0.002, -11.706], [0.045, 3.962, -11.418], [7.709, 1.851, -10.303], [3.812, 1.914, -10.273], [3.813, 5.836, -10.218], [0.032, 5.824, -10.093], [5.768, 1.916, -8.92], [1.907, 1.912, -8.879], [5.734, 5.807, -8.836], [1.962, 5.769, -8.765], [5.783, 3.842, -7.528], [5.771, 0.025, -7.499], [1.941, 3.818, -7.482], [1.923, 0.014, -7.474], [3.868, 3.844, -6.128], [3.853, 0.011, -6.12], [0.001, 3.851, -6.134], [-0.008, 0.005, -6.123], [3.854, 5.781, -4.769], [3.854, 1.927, -4.769], [0.0, 5.781, -4.769], [0.0, 1.927, -4.769], [5.781, 1.927, -3.406], [5.781, 5.781, -3.406], [1.927, 1.927, -3.406], [1.927, 5.781, -3.406], [5.781, 3.854, -2.044], [5.781, 0.0, -2.044], [1.927, 3.854, -2.044], [1.927, 0.0, -2.044], [0.0, 0.0, -0.681], [0.0, 3.854, -0.681], [3.854, 0.0, -0.681], [3.854, 3.854, -0.681], [0.0, 1.927, 0.681], [0.0, 5.781, 0.681], [3.854, 1.927, 0.681], [3.854, 5.781, 0.681], [1.927, 5.781, 2.044], [1.927, 1.927, 2.044], [5.781, 5.781, 2.044], [5.781, 1.927, 2.044], [1.927, 0.0, 3.406], [1.927, 3.854, 3.406], [5.781, 0.0, 3.406], [5.781, 3.854, 3.406], [3.854, 3.854, 4.769], [3.854, 0.0, 4.769], [7.708, 3.854, 4.769], [7.708, 0.0, 4.769], [3.839, 5.781, 6.143], [3.852, 1.923, 6.149], [7.716, 5.786, 6.126], [7.711, 1.923, 6.128], [5.788, 5.792, 7.458], [1.916, 1.922, 7.498], [1.913, 5.792, 7.514], [5.796, 1.914, 7.489], [5.838, 3.869, 8.809], [1.904, 3.847, 8.871], [5.796, 7.686, 8.853], [1.88, 0.013, 8.9], [3.89, 3.853, 10.102], [3.843, 0.051, 10.168], [-0.03, 7.718, 10.308], [0.007, 3.799, 10.271], [3.864, 5.755, 11.563], [3.928, 2.017, 11.595], [7.509, 1.883, 11.747], [-0.011, 5.755, 11.75], [5.826, 3.885, 12.87], [5.162, 7.734, 13.086], [2.003, 5.513, 12.89], [1.933, 2.435, 13.35], [2.095, 7.456, 14.258], [5.213, 5.645, 15.275], [7.651, 2.98, 15.404], [3.941, 7.661, 15.851], [2.278, 5.12, 15.888], [7.512, 7.802, 16.164], [4.869, 2.748, 16.241], [2.012, 2.166, 16.357], [7.093, 4.956, 16.488], [5.454, 0.621, 18.111], [2.77, 3.58, 18.332], [0.776, 5.713, 18.372], [7.655, 2.866, 18.559], [5.172, 5.487, 18.59], [2.585, 0.434, 18.599], [7.399, 7.675, 19.206], [4.754, 2.572, 19.182], [2.882, 5.8, 20.328]]}, "structure_relaxed_in_r2scan": {"lattice_angstrom": [[7.707, 0.0, 0.0], [0.0, 7.707, 0.0], [-3.311, -2.022, 39.268]], "species": ["Si", "Si", "Y", "Y", "Y", "Si", "Si", "P", "Si", "Si", "Y", "Y", "Y", "P", "Si", "Y", "P", "P", "P", "Ga", "Ga", "Ga", "Ga", "P", "P", "P", "P", "Ga", "Ga", "Ga", "Ga", "P", "P", "P", "P", "Ga", "Ga", "Ga", "Ga", "P", "P", "P", "P", "Ga", "Ga", "Ga", "Ga", "P", "P", "P", "P", "Ga", "Ga", "Ga", "Ga", "P", "P", "P", "P", "Ga", "Ga", "Ga", "Ga", "P", "P", "P", "P", "Ga", "Ga", "Ga", "Ga", "P", "P", "P", "P", "Ga", "Ga", "Ga", "Ga", "P", "P", "P", "P", "Ga", "Ga", "Ga", "Ga", "P", "P", "P", "P", "Y", "Y", "Si", "Y", "Si", "Si", "Si", "Si", "Y", "Y", "Y", "Si", "Si", "Si", "Si", "Si", "Y", "Y", "Y", "Si", "Si", "Si"], "cartesian_positions_angstrom": [[3.592, 3.35, -18.177], [1.678, 5.289, -18.199], [0.771, 2.463, -18.085], [6.066, 5.037, -17.963], [3.379, -0.008, -17.931], [5.53, 2.082, -17.768], [0.445, 7.255, -17.676], [6.55, 2.988, -15.968], [4.122, 5.646, -15.751], [1.405, 0.753, -15.779], [6.102, 0.114, -15.808], [1.217, 5.578, -15.276], [3.771, 2.767, -15.242], [3.309, 7.619, -14.868], [6.049, 5.578, -14.148], [0.038, 1.947, -13.562], [1.887, 3.938, -13.057], [5.94, 7.526, -12.932], [5.726, 3.791, -12.837], [0.474, 7.515, -11.686], [3.741, 3.893, -11.575], [3.913, -0.005, -11.677], [0.037, 3.95, -11.428], [7.696, 1.862, -10.285], [3.802, 1.918, -10.276], [3.802, 5.819, -10.227], [0.027, 5.832, -10.119], [5.765, 1.921, -8.925], [1.894, 1.914, -8.89], [5.741, 5.804, -8.856], [1.947, 5.777, -8.783], [5.77, 3.846, -7.521], [5.764, 0.023, -7.503], [1.934, 3.823, -7.486], [1.922, 0.018, -7.473], [3.862, 3.846, -6.134], [3.851, 0.008, -6.127], [-0.009, 3.851, -6.143], [-0.013, 0.003, -6.133], [3.854, 5.781, -4.769], [3.854, 1.927, -4.769], [0.0, 5.781, -4.769], [0.0, 1.927, -4.769], [5.781, 1.927, -3.406], [5.781, 5.781, -3.406], [1.927, 1.927, -3.406], [1.927, 5.781, -3.406], [5.781, 3.854, -2.044], [5.781, 0.0, -2.044], [1.927, 3.854, -2.044], [1.927, 0.0, -2.044], [0.0, 0.0, -0.681], [0.0, 3.854, -0.681], [3.854, 0.0, -0.681], [3.854, 3.854, -0.681], [0.0, 1.927, 0.681], [0.0, 5.781, 0.681], [3.854, 1.927, 0.681], [3.854, 5.781, 0.681], [1.927, 5.781, 2.044], [1.927, 1.927, 2.044], [5.781, 5.781, 2.044], [5.781, 1.927, 2.044], [1.927, 0.0, 3.406], [1.927, 3.854, 3.406], [5.781, 0.0, 3.406], [5.781, 3.854, 3.406], [3.854, 3.854, 4.769], [3.854, 0.0, 4.769], [7.708, 3.854, 4.769], [7.708, 0.0, 4.769], [3.843, 5.784, 6.142], [3.862, 1.922, 6.144], [7.724, 5.789, 6.126], [7.719, 1.923, 6.124], [5.793, 5.796, 7.468], [1.926, 1.919, 7.505], [1.92, 5.792, 7.531], [5.806, 1.916, 7.497], [5.85, 3.872, 8.806], [1.918, 3.842, 8.872], [5.809, 7.694, 8.866], [1.898, 0.018, 8.913], [3.912, 3.858, 10.111], [3.864, 0.064, 10.194], [-0.015, 7.699, 10.333], [0.014, 3.8, 10.28], [3.884, 5.758, 11.558], [3.926, 2.044, 11.606], [7.491, 1.881, 11.728], [0.033, 5.741, 11.743], [5.87, 3.901, 12.92], [5.093, 7.738, 13.154], [2.042, 5.497, 12.889], [1.896, 2.418, 13.368], [2.12, 7.46, 14.253], [5.207, 5.646, 15.265], [7.623, 3.01, 15.367], [3.964, 7.612, 15.939], [2.27, 5.119, 15.906], [7.516, 7.793, 16.203], [4.835, 2.74, 16.281], [1.966, 2.168, 16.361], [7.056, 4.932, 16.521], [5.43, 0.6, 18.104], [2.75, 3.563, 18.304], [0.756, 5.704, 18.382], [7.617, 2.848, 18.551], [5.164, 5.471, 18.623], [2.558, 0.455, 18.599], [7.381, 7.659, 19.191], [4.716, 2.548, 19.183], [2.827, 5.797, 20.293]]}}], "notes_on_the_results": {"notes": ["in cell 1 the two interfaces together are rich in the semiconductor's anions, as the search could choose among a face's endings and add atoms; a real contact with fewer to draw on could have another barrier", "in its cell the two crystals have mixed, so the interface isn't abrupt: the barrier there is that of the mixed layer found, and not of the contact's own crystal and face, and the interface energy includes the heat of that reaction, as far as this thin cell and short search let it go", "the search could add or remove atoms at the chemical potentials given, as if from a reservoir, and the interface energy includes what that gained; had the two crystals been their only source, with pure elements left over, the same cells would give 1.14 J/m², or less if those elements reacted in turn"]}, "run_times": ["structure search with the learned potential PET-MAD (113 atoms): 616 s on 16 vCPUs (AMD EPYC).", "r²SCAN relaxation in our DFT code (113 atoms): 119 s on 16 vCPUs (Intel Xeon).", "r²SCAN single point in our DFT code (113 atoms): 627 s on 16 vCPUs (Intel Xeon)."]}